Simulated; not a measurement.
{"property": "adsorption energy", "adsorbate": "WF6", "adsorbate_name": "tungsten hexafluoride", "adsorbate_formula": "F6W", "surface": "α-quartz SiO₂(10-10) with 7.6 vicinal silanols per nm²", "series": ["Adsorption of WF6 on hydroxylated SiO₂, changing its form and face"], "definition": "The energy of the slab with one adsorbate, less those of the relaxed clean slab and the free adsorbate, so that a negative one means binding. It has no zero-point, thermal or spin–orbit term.", "method": "Plane-wave PAW DFT, with a dipole correction and Gaussian smearing of 0.01 eV, extrapolated to none. r²SCAN+rVV10 relaxed the slabs at a cutoff of 570 eV with the Γ point. rev-vdW-DF2, RPBE-D3, HSE06-D3 and ωB97M-V are self-consistent single points on those structures, at 510 eV (570 for ωB97M-V). D3 is the dftd3 library's, with zero damping for RPBE and Becke–Johnson damping for HSE06. The free adsorbate is in a box, at Γ. The DFT code's cutoffs are the middle of a smooth edge, and its single points have its search for lower electronic states. The slab's runs have no spin, and that with the adsorbate was tested for a magnetic state.", "slab": "The slab was cut from the bulk crystal, with six planes of Si. Its lowest layers are held at the bulk's places, and their cut bonds are capped with OH. Its top was annealed with the learned potential PET-MAD-S 1.6, and r²SCAN+rVV10 then chose among several forms. Its cell has 30 Si, 70 O and 20 H, and one adsorbate on one side, which is 0.76 per nm².", "search": "The learned potential PET-MAD with D3 and another learned potential proposed poses from 240 starts and 48 further moves. DFT took a few steps in 10 trials, and went on to relax 4. The search was for the whole molecule, and didn't look for its reactions, whose products may lie much lower. Starts were put in contact, so a barrier may lie between the gas and a structure here.", "known_errors": "Against 14 measured energies of small molecules on hydroxylated silica, r²SCAN+rVV10 failed our check. It missed them by 0.51 eV on average (95% of their mean), mostly binding too strongly, and changes between like cases by 0.30 eV (326%). The other methods' errors in the energies were 83% in rev-vdW-DF2, 78% in RPBE-D3, 101% in HSE06-D3 and 93% in ωB97M-V. All but one of those cases set a powder against the best site of a small patch of glass, which has deep hollows and strained Si. They leave out additions across a Si–O bond, by a rule made after the first results. On quartz, the one crystal, r²SCAN+rVV10's error was 5%. None of those adsorbates had F or W. In 76 adsorptions of molecules on silicon and, less often, its oxide and nitride, mostly weak ones, the mean differences from our values corrected to CCSD(T) were 8% (0.05 eV) for r²SCAN+rVV10, 10% for rev-vdW-DF2, 12% for ωB97M-V, 15% for RPBE-D3 and 17% for HSE06-D3. In 70 random cases, two searches that were at least as thorough as this one differed by over 0.05 eV in five (by up to 1.2 eV, or about 50%), and in a sixth only one of them found a minimum with the molecule whole. So a lower structure is missed in a few per cent or more. In 25 cases, 1.3 to 2 times the area moved the energy by 0.02 eV on average (1%), and 0.19 at most. In 27 cases on nine crystalline faces, a slab half as thick again moved it by 0.01 eV on average (1%) and 0.08 at most, but on rutile TiO₂(110) the thickness moved it by up to 0.3 eV (12%).", "adsorption_energy_eV": {"r²SCAN+rVV10": -0.38, "rev-vdW-DF2": -0.24, "RPBE-D3": -0.29, "HSE06-D3": -0.36, "ωB97M-V": -0.36}, "agreement": "The 5 functionals agree on the sign. They span 0.14 eV, or 37% of r²SCAN+rVV10's value.", "in_r²SCAN+rVV10": {"geometry": {"about": "A bond here is a distance within 0.4 Å of the sum of two covalent radii, or 0.3 Å with H.", "binding": "No atom of it is within bonding distance of the surface, and it has no ordinary hydrogen bond.", "pair_that_comes_nearest_to_a_bond_ang": {"adsorbate W to surface O": 3.67}, "height_of_its_lowest_F_over_the_outermost_O_ang": 1.39, "its_most_changed_bonds_free_and_adsorbed_ang": {"W–F": [[1.838, 1.848], [1.838, 1.835], [1.838, 1.836], [1.838, 1.839]]}, "largest_move_in_the_slab_but_for_H_ang": {"O": 0.06}, "shortest_distance_to_its_periodic_images_ang": 8.18}, "parts_of_the_energy_eV": {"straining_the_slab": 0.01, "straining_the_adsorbate": 0.0, "joining_the_two_in_those_shapes": -0.39}, "rVV10's_term_within_the_whole_eV": -0.23, "bader_charges_e": {"net_on_the_adsorbate's_atoms": -0.02}, "dipole_of_the_free_adsorbate_debye": 0.0, "shift_of_the_vacuum_level_on_adsorption_eV": -0.05, "other_relaxed_structures": [{"binding": "Its W is bonded to 1 O of the surface. It accepts 1 hydrogen bond.", "closest_bonds": ["adsorbate W (which had bonds to 6 F) to surface O (which had bonds to 1 H and 1 Si), 2.27 Å"], "energy_from_the_same_zero_eV": -0.35}], "structure": {"about": "In Å, from the slab's nearest atom, with z along the outward normal.", "cell_ang": [[11.121, 0.0, 0.0], [0.937, 11.766, 0.0], [0.0, 0.0, 30.0]], "adsorbate": ["W -1.32 2.79 2.76", "F -0.62 1.41 3.76", "F -2.02 4.16 1.76", "F 0.26 3.70 2.95", "F -1.95 3.58 4.29", "F -0.68 1.97 1.23", "F -2.90 1.85 2.60"], "nearest_atoms_of_the_slab": ["H 0.00 0.00 0.00", "H -2.71 0.65 -0.02", "H -0.06 5.37 -0.02", "O -3.36 2.24 -0.31", "O 0.37 4.49 -0.02", "O -2.30 -0.24 -0.01", "H -4.29 2.31 -0.05", "O 0.91 -0.12 -0.31", "O -1.22 2.93 -1.65", "O 1.28 2.39 -1.15", "O -2.98 4.74 -1.16", "Si 0.24 3.60 -1.36", "H -1.70 6.98 -0.04", "Si -2.80 3.19 -1.52", "O -0.76 6.92 -0.29", "Si 1.46 0.83 -1.52", "O -3.89 6.84 -0.02", "H 2.56 4.64 -0.04"]}}, "orbital_levels_from_the_vacuum_eV": {"about": "A thin slab's edges differ from a thick crystal's, and may be those of either face. An empty level within 1.2 eV of the vacuum is left out.", "r²SCAN+rVV10": {"clean_slab_over_the_whole_zone": {"highest_filled": -8.49, "lowest_empty": -2.05}, "free_adsorbate": {"highest_filled": -11.17, "lowest_empty": -5.23}, "with_the_adsorbate_on_the_mesh": {"highest_filled": -8.45, "lowest_empty": -5.32, "shares_of_those_on_the_adsorbate": [0.0, 1.0]}}, "HSE06": {"clean_slab_over_the_whole_zone": {"highest_filled": -9.4, "lowest_empty": -1.85}, "free_adsorbate": {"highest_filled": -12.37, "lowest_empty": -4.98}, "with_the_adsorbate_on_the_mesh": {"highest_filled": -9.35, "lowest_empty": -5.05, "shares_of_those_on_the_adsorbate": [0.0, 1.0]}}}, "runs_below": "They are those on the slab with its adsorbate, and any that ran out of memory. The references' had like inputs, and are left out with their warnings. The first steps were stopped after six on purpose, which the DFT code can call a failure.", "run_times": ["relaxations with a learned potential, and not DFT (127 atoms): 16 s on one shared H100.", "search for poses with the learned potential PET-MAD-S 1.6.0 and D3 (127 atoms): 1,150 s on 16 vCPUs (Intel Xeon).", "r²SCAN+rVV10 first steps from several poses in the DFT code, 3 runs (127 atoms): 115 to 490 s each on 8 vCPUs (AMD EPYC, Intel Xeon).", "r²SCAN+rVV10 relaxation, 3 runs (127 atoms): 31 to 255 s each on 8 vCPUs (AMD EPYC, Intel Xeon).", "r²SCAN+rVV10 single point, 2 runs (127 atoms): 109 to 170 s each on 8 vCPUs (AMD EPYC).", "rev-vdW-DF2 and RPBE single points (127 atoms): 31 s on 8 vCPUs (AMD EPYC).", "HSE06 single point (127 atoms): 368 s on 8 vCPUs (Intel Xeon).", "ωB97M-V single point (127 atoms): 932 s on 8 vCPUs (Intel Xeon)."]}